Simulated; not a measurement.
{"formula": "La2TiRh4Ge3", "space_group": "P-4m2", "property": "plasma frequency and Fermi velocity", "method": {"name": "r²SCAN", "program": "The DFT code and BoltzTraP2 26.3.1", "known_error": "In our tests on 28 metals, its plasma frequencies missed the measured ones by 13% in the median and were mostly too high, most of all in the magnets Fe and FeSn, at 1.7 and 2.6 times the measured."}, "notes": ["BoltzTraP2 interpolated the bands from 276 irreducible k-points. The sums over the Fermi surface are at 300 K, without spin–orbit coupling. The plasma frequency is Drude's, unscreened. All electrons are taken to have one mean free path λ, which isn't calculated. Correlations that make electrons heavier are left out."], "structure": {"cell": {"a": 4.187, "c": 10.648}, "sites": [["La", "2g", 0, 0.5, 0.254], ["Ti", "1a", 0, 0, 0], ["Rh", "1c", 0.5, 0.5, 0.5], ["Rh", "1d", 0, 0, 0.5], ["Rh", "2g", 0, 0.5, 0.8628], ["Ge", "1b", 0.5, 0.5, 0], ["Ge", "2g", 0, 0.5, 0.6246]], "relaxed_in": "r²SCAN", "starting_structure": "a calculated one from the Alexandria database"}, "values": {"plasma_frequency_eV": 2.82, "rms_fermi_velocity_1e5_m_per_s": 3.34, "resistivity_times_mean_free_path_1e-16_ohm_m2": 21.7, "lowest_plasma_frequency_eV": 1.77, "highest_plasma_frequency_eV": 3.23, "resistivity_times_mean_free_path_along_best_axis_1e-16_ohm_m2": 16.7, "resistivity_times_mean_free_path_along_worst_axis_1e-16_ohm_m2": 54.3}, "ground_state": {"method": "r²SCAN", "program": "dft", "energy_above_hull_meV_per_atom": 6, "magnetic_order": "none"}, "notes_on_the_results": {"notes": ["The plasma frequency is 3.23 eV in the ab plane and 1.77 along c, with a root mean square of 2.82. On their own k-mesh, these sums have 0.51 states per eV and atom at the Fermi level.", "The resistivity times λ is 16.7 × 10⁻¹⁶ Ω m² in the ab plane and 54.3 along c, with a harmonic mean of 21.7."]}, "run_times": {"this_property": ["r²SCAN single point with band energies (10 atoms, 256 k-points, bands at 50 k-points): 25 s on 4 vCPUs (AMD EPYC).", "r²SCAN single point with band energies, 4 runs (10 atoms, 256 k-points): from 15 s (bands at 126 k-points) to 37 s (bands at 320 k-points) on 16 vCPUs (AMD EPYC), summing to 1.8 min.", "BoltzTraP2, band interpolation and Boltzmann transport, 3 runs (10 atoms): from 2 s (6 bands, 50 irreducible k-points) to 4 s (7 bands, 276 irreducible k-points) on 4 vCPUs (AMD EPYC), summing to 9 s.", "Together these used 31 vCPU-minutes."]}}